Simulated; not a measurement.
{"formula": "AuNbSe2", "space_group": "P6_3/mmc", "property": "Mössbauer parameters", "of": {"nucleus": "197Au"}, "method": {"name": "r²SCAN", "program": "dft", "known_error": "Those of linear gold(I) were 11 to 38% too small, and those of square-planar gold(III) up to 1.9 mm/s off, most of all where the measured one is near zero."}, "notes": ["Spin–orbit coupling is left out, which can move the gradients at and beside Au. In our tests it moved some heavy elements' by next to nothing, and Bi's in Bi₂Se₃ by over half."], "caution": "The crystal's structure or ground state is in some doubt; see the notes after the results.", "structure": {"cell": {"a": 3.486, "c": 16.28}, "sites": [["Au", "2a", 0, 0, 0], ["Nb", "2c", "1/3", "2/3", 0.25], ["Se", "4e", 0, 0, 0.1499]], "relaxed_in": "r²SCAN", "starting_structure": "a calculated one from the Alexandria database"}, "values": {"sites": {"Au": {"isomer_shift_mm_per_s": null, "quadrupole_splitting_mm_per_s": -3.75, "Vzz_1e21_V_per_m2": -35.3, "asymmetry": 0, "Vzz_axis": "along c (towards a neighbouring Se)"}}}, "ground_state": {"method": "r²SCAN", "program": "dft", "energy_above_hull_meV_per_atom": 64, "magnetic_order": "none"}, "notes_on_the_results": {"notes": ["The parameters are for atoms at rest. Velocities are for the γ ray of 77.3 keV. The splitting has the sign of eQVzz, for the ground level's tabulated quadrupole moment Q of +547 mb (Stone, IAEA, INDC(NDS)-0833, 2021).", "At Au the isomer shift comes out as +1.22 mm/s.", "By Löwdin's projections in the DFT code, Au's d orbitals hold 9.73 electrons, and dxy + dx²−y² − (dxz + dyz)/2 − dz² is +0.20, with z along the axis of Vzz. These counts move charge from anions to cations, so they compare only between sites with like neighbours, and to about 0.03 electron. A positive imbalance makes Vzz more positive, but uneven p orbitals, which aren't counted, often outweigh it.", "The isomer shift is against a source in Pt, from the density at the nucleus by a straight line that is fitted to the measured shifts of 12 sites. It misses those by nearly a fifth of their range, so the shift isn't given as a value.", "The remaining notes are on the crystal's structure and ground state.", "The ground state's bands, in r²SCAN, touch or overlap only slightly, and that functional can close a real gap."]}, "run_times": {"this_property": ["r²SCAN single point with electric field gradients (8 atoms, 2,645 k-points): 1.8 min on 4 vCPUs (Intel Xeon).", "r²SCAN single point with electric field gradients on a coarser k-mesh as a check (8 atoms, 1,296 k-points): 50 s on 4 vCPUs (Intel Xeon).", "r²SCAN single point (8 atoms, 588 k-points): 10 s on 4 vCPUs (AMD EPYC).", "Together these used 11 vCPU-minutes."]}}